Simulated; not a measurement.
{"formula": "HgCd(SeCN)4", "space_group": "I-4", "property": "relaxed structure and formation energy", "method": {"name": "r²SCAN", "program": "dft", "known_error": "On compounds other than oxides and halides in our tests, it missed measured formation enthalpies by 0.06 eV per atom and volumes by 1.6% on average. Its competing phases and elements may have used any of our builds. Put on one zero, their energies agreed within 0.13 meV per atom in nine of ten, but about one magnetic run in fifty ended in another state."}, "notes": ["The values with spin–orbit coupling rest on a further run, with no atom moved. All the others leave it out.", "The hull is built from a list of measured and predicted phases of these elements, in the same method. Most of those were relaxed by a learned potential and then loosely by DFT, which in a few left the potential's cell as it was.", "Our list of phases has no other structure of this formula, so none was compared.", "The gap in r²SCAN is typically 20 to 30% too narrow, by our tests."], "values": {"formation_energy_eV_per_atom": 0.241, "energy_above_hull_meV_per_atom": 392, "cohesive_energy_eV_per_atom": 4.13, "band_gap_eV": 2.59, "gap_is_direct": false, "least_direct_gap_eV": 2.76, "density_g_per_cm3": 3.79, "volume_Å3_per_atom": 22.95, "magnetic_order": "none", "formation_energy_with_spin_orbit_eV_per_atom": 0.24, "band_gap_with_spin_orbit_eV": 2.58, "least_direct_gap_with_spin_orbit_eV": 2.75, "dimensions_of_bonding": 3, "is_polar": false, "nearest_neighbours_Å": {"C–N": 1.16, "C–Se": 1.8, "Cd–N": 2.17, "Hg–Se": 2.71}, "neighbours": {"Hg": "4 Se at 2.71 Å [HgSe₄ tetrahedron, angles 107 to 114°]", "Cd": "4 N at 2.17 Å [CdN₄ tetrahedron]", "C": "1 N at 1.16 Å and 1 Se at 1.80 Å (N–C–Se 179°)", "N": "1 C at 1.16 Å and 1 Cd at 2.17 Å (C–N–Cd 175°)", "Se": "1 C at 1.80 Å and 1 Hg at 2.71 Å (C–Se–Hg 95°)"}, "lowest_mixture_of_other_formulas": [{"formula": "N2", "space_group": "Pa-3", "share_of_atoms": 0.286, "formation_energy_eV_per_atom": -0.016, "structure_is_from": "the Materials Project"}, {"formula": "C", "share_of_atoms": 0.286}, {"formula": "CdSe", "space_group": "P6_3mc", "share_of_atoms": 0.143, "formation_energy_eV_per_atom": -0.765, "structure_is_from": "the Materials Project"}, {"formula": "HgSe", "space_group": "P3_221", "share_of_atoms": 0.143, "formation_energy_eV_per_atom": -0.261, "structure_is_from": "the Materials Project"}, {"formula": "Se", "share_of_atoms": 0.143}], "energy_above_that_mixture_meV_per_atom": 392}, "measured": ["Measured: volume 21.87 Å³/atom (291 K, diffraction)."], "structure": {"cell": {"a": 11.777, "c": 4.634}, "sites": [["Hg", "2a", 0, 0, 0], ["Cd", "2c", 0, 0.5, 0.25], ["C", "8g", 0.0777, 0.272, 0.872], ["N", "8g", 0.0488, 0.354, 0.9908], ["Se", "8g", 0.1239, 0.1476, 0.6812]], "relaxed_in": "r²SCAN", "before_relaxation": {"source": "a calculated one from the Materials Project", "space_group": "I-4", "cell": {"a": 11.846, "c": 4.861}, "sites": [["Hg", "2a", 0, 0, 0], ["Cd", "2c", 0, 0.5, 0.25], ["C", "8g", 0.0792, 0.2731, 0.8789], ["N", "8g", 0.0534, 0.3555, 0.998], ["Se", "8g", 0.1207, 0.149, 0.6862]]}}, "notes_on_the_results": {"notes": ["DFT reaches this structure both by itself and after a learned potential has taken the relaxation's first steps. No distortion of lower symmetry was looked for, except any that an order of spins or orbitals brings, so the crystal may be unstable against one.", "The formation energy is relative to solid Hg, hcp Cd, graphite, N₂ molecules and trigonal Se.", "The HgSe in the mixture lies 5 meV per atom below its usual form, which is in space group F-43m (COD 9000047).", "No moments survive from a start with parallel spins.", "The band gap is indirect, from a point near k = (0, 0, 0.35) to Γ. The least direct gap lies at Γ. Here k is in the reciprocal axes of the conventional cell."]}, "run_times": {"relaxation_and_ground_state": ["r²SCAN single point, 4 runs (14 atoms): from 8 s (24 k-points) to 34 s (160 k-points) on 4 vCPUs (AMD EPYC), summing to 79 s.", "r²SCAN relaxation, 2 runs (14 atoms): 33 s (24 k-points, 7 steps) and 45 s (45 k-points, 8 steps) on 4 vCPUs (AMD EPYC).", "r²SCAN single point with band energies, 3 runs (14 atoms, 45 k-points): from 13 s (bands at 8 k-points) to 18 s (bands at 36 k-points) on 4 vCPUs (AMD EPYC), summing to 48 s.", "r²SCAN+SOC single point with band energies (14 atoms, 24 k-points, bands at 9 k-points): 17 s on 16 vCPUs (AMD EPYC).", "Together these used 18 vCPU-minutes."]}}